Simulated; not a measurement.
{"formula": "Ti2MnIr2ZnAl2", "space_group": "P-4m2", "property": "optical response and colour of a metal", "method": {"name": "r²SCAN", "program": "dft", "known_error": "In our tests on 21 metals, its reflectance near 633 nm missed the measured one by 4 percentage points in the median, but by 19 to 28 in copper, TiN and AuAl₂, and in an earlier test by 38 in VN."}, "notes": ["The spectrum is that of independent particles, without local fields or spin–orbit coupling. The free electrons' damping isn't calculated, but taken as 0.1 eV. The transitions between bands are smeared by 0.1 eV, and their lifetimes, which would smooth peaks and dips, are left out.", "A reflectance is a flat surface's at normal incidence, and the colour is that of its mirror reflection in daylight. They and ε are means over polarisations. The film is free-standing and has that mean ε, and the sunlight is AM1.5G. The sphere is far smaller than the wavelength, and a value for a range is a mean over photon energy.", "The lowest plasmon is taken as the first energy at which ε₁ rises through zero with an ε₂ under 2, or under 5 if that zero is sharp. The strongest peak of energy loss can lie far higher. Over 8 eV ε₁ often grazes zero, so the plasmon can be many eV wide, and another zero could have counted. Its energy hasn't been tested against measurement."], "structure": {"cell": {"a": 4.254, "c": 6.11}, "sites": [["Ti", "2g", 0, 0.5, 0.2379], ["Mn", "1a", 0, 0, 0], ["Ir", "1b", 0.5, 0.5, 0], ["Ir", "1d", 0, 0, 0.5], ["Zn", "1c", 0.5, 0.5, 0.5], ["Al", "2g", 0, 0.5, 0.7575]], "relaxed_in": "r²SCAN", "starting_structure": "a calculated one from the Open Quantum Materials Database"}, "values": {"unscreened_plasma_energy_of_free_electrons_eV": 2.9, "least_unscreened_plasma_energy_over_polarisations_eV": 2.4, "polarisation_of_plasmon_and_onset": "across c", "lowest_plasmon_eV": 18.87, "interband_onset_eV": null, "reflectance_percent": {"450 nm": 57, "550 nm": 54, "633 nm": 51, "650 nm": 51}, "permittivity_at_633_nm": {"ε1": 20, "ε2": 22}, "interband_ε2": {"0.5 eV": 23, "0.75 eV": 12, "1 eV": 6.4, "1.25 eV": 14, "1.5 eV": 17, "2 eV": 22, "3 eV": 23, "5 eV": 14}, "colour_CIELAB": {"L*": 78, "a*": -1, "b*": -3, "C*": 3}, "sunlight_absorbed_by_an_opaque_piece_percent": 49, "daylight_through_a_10_nm_film_percent": 15, "width_of_hyperbolic_range_eV": 0.0, "absorption_of_a_small_sphere_in_water_um2_per_um3": {"400 to 700 nm": 7.7, "700 to 1350 nm": 2.4}, "mean_interband_ε2_from_800_to_2500_nm": 13}, "ground_state": {"method": "r²SCAN", "program": "dft", "energy_above_hull_meV_per_atom": 5, "magnetic_order": "none"}, "notes_on_the_results": {"notes": ["The free electrons' plasma energy is 2.90 eV (3.1 across c and 2.4 along c). The plasmon is given for light polarised across c, where the crystal conducts best. That polarisation's ε₁ first rises through zero at 0.73 eV, but with an ε₂ of 15 that is too damped to count as a plasmon. The lowest zero that is sharp, or has little loss, is the plasmon at 18.87 eV.", "Up to 8 eV, the mean ε₂ of the transitions between bands has a local peak of 32 at 2.5 eV. For light polarised across c, the ε₂ of the transitions between bands is already over 1 at 0.3 eV, the lowest energy that is looked at, so no onset is given. A clear window, in which it stays under 1 just above the plasmon, is looked for only where the plasmon lies under 5 eV.", "Between 0.5 and 5 eV, a small sphere of it in water absorbs with its most prominent peak at 0.76 eV, where its cross-section for each volume is 4.7 μm² per μm³ and ε is 1.6 + 14i for the polarisation that absorbs most. By 5 eV that cross-section has risen further, to 39. The sphere's plasmon needs ε₁ near −3.5 and a small ε₂.", "From 0.40 eV to 0.73 eV, ε₁ is negative for one polarisation and positive for another, and that is the widest of several such stretches. But to count as hyperbolic it has to be larger in size than ε₂ in both, and no such range is 0.05 eV wide. Within that stretch it comes nearest at 0.53 eV, where ε is −10 + 29i across c and 8.8 + 25i along c."]}, "run_times": {"this_property": ["r²SCAN single point with independent-particle optics (8 atoms, 490 k-points, 60 empty bands, k·p interpolation between the k-points): 22 min on 4 vCPUs (AMD EPYC)."]}}